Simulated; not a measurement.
{"formula": "Ba2NiAgN", "space_group": "P4/mmm", "property": "plasma frequency and Fermi velocity", "method": {"name": "r²SCAN", "program": "The DFT code and BoltzTraP2 26.3.1", "known_error": "In our tests on 28 metals, its plasma frequencies missed the measured ones by 13% in the median and were mostly too high, most of all in the magnets Fe and FeSn, at 1.7 and 2.6 times the measured."}, "notes": ["BoltzTraP2 interpolated the bands from 399 irreducible k-points. The sums over the Fermi surface are at 300 K, without spin–orbit coupling. The plasma frequency is Drude's, unscreened. All electrons are taken to have one mean free path λ, which isn't calculated. Correlations that make electrons heavier are left out."], "structure": {"cell": {"a": 5.8, "c": 3.564}, "sites": [["Ba", "2e", 0, 0.5, 0.5], ["Ni", "1a", 0, 0, 0], ["Ag", "1c", 0.5, 0.5, 0], ["N", "1b", 0, 0, 0.5]], "relaxed_in": "r²SCAN", "starting_structure": "a calculated one from the Alexandria database"}, "values": {"plasma_frequency_eV": 3.29, "rms_fermi_velocity_1e5_m_per_s": 4.85, "resistivity_times_mean_free_path_1e-16_ohm_m2": 22.9, "lowest_plasma_frequency_eV": 2.86, "highest_plasma_frequency_eV": 4.02, "resistivity_times_mean_free_path_along_best_axis_1e-16_ohm_m2": 14.5, "resistivity_times_mean_free_path_along_worst_axis_1e-16_ohm_m2": 32.1}, "ground_state": {"method": "r²SCAN", "program": "dft", "energy_above_hull_meV_per_atom": 42, "magnetic_order": "none"}, "notes_on_the_results": {"notes": ["The plasma frequency is 2.86 eV in the ab plane and 4.02 along c, with a root mean square of 3.29. On their own k-mesh, these sums have 0.42 states per eV and atom at the Fermi level.", "The resistivity times λ is 32.1 × 10⁻¹⁶ Ω m² in the ab plane and 14.5 along c, with a harmonic mean of 22.9."]}, "run_times": {"this_property": ["r²SCAN single point with band energies, 4 runs (5 atoms, 350 k-points): from 13 s (bands at 75 k-points) to 16 s (bands at 320 k-points) on 4 vCPUs (AMD EPYC), summing to 59 s.", "r²SCAN single point with band energies (5 atoms, 350 k-points, bands at 399 k-points): 7 s on 16 vCPUs (AMD EPYC).", "BoltzTraP2, band interpolation and Boltzmann transport, 3 runs (5 atoms, 4 bands): from 3 s (75 irreducible k-points) to 5 s (399 irreducible k-points) on 4 vCPUs (AMD EPYC), summing to 11 s.", "Together these used 6.5 vCPU-minutes."]}}